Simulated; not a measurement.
{"formula": "SrPtIn6", "space_group": "P4/mmm", "property": "surface energy and work function", "of": {"face": "(0 0 1)", "termination": "half a plane of Sr, with In at 1.38 Å beneath it as cut"}, "method": {"name": "r²SCAN on a slab", "program": "dft", "known_error": "In our r²SCAN tests, work functions were 0.2 eV too low on average and up to 0.7 (37 faces of 16 crystals), and five elements' mean surface energies within 21% of measurement; compounds' are untested."}, "notes": ["The surface stress is rough: in our test on one face of a metal, it went from 0.8 to 1.9 N/m with the mesh and the thickness.", "The cut leaves half of one plane on each side, and a face that ends in a whole plane can have very different values.", "The cut breaks 36.1 Sr–In (3.60 to 3.93 Å) and 4.5 In–In (2.76 Å) bonds per nm², for the two new faces together.", "The slab is bare and stoichiometric. A learned potential (PET-OMat) chose its cut and starting positions, from which r²SCAN relaxed it. A reconstruction may have been missed, and no other thickness was tried.", "The values leave out spin–orbit coupling."], "values": {"surface_energy_J_per_m2": 0.62, "work_function_eV": 3.32, "tensile_surface_stress_averaged_over_directions_N_per_m": 1.4, "outer_atoms_move_out_from_slab_middle_A": {"Sr": -0.59}}, "structure": {"cell": {"a": 4.709, "c": 9.338}, "sites": [["Sr", "1a", 0, 0, 0], ["Pt", "1b", 0, 0, 0.5], ["In", "2h", 0.5, 0.5, 0.1478], ["In", "4i", 0, 0.5, 0.3371]], "relaxed_in": "r²SCAN", "starting_structure": "a calculated one from the Open Quantum Materials Database", "slab": {"atoms": 32, "thickness_A": 18.7, "surface_cell": {"a": 4.71, "b": 9.42, "gamma": 90.0}}}, "ground_state": {"method": "r²SCAN", "program": "dft", "energy_above_hull_meV_per_atom": 5, "magnetic_order": "none"}, "notes_on_the_results": {"notes": ["Another cut of this face gives 0.67 J/m², as the mean of its two sides."]}, "run_times": {"this_property": ["The learned potential PET-OMat, first guess at the structure, which DFT may not use (8 atoms): 13 s on 4 vCPUs (Intel Xeon).", "The learned potential PET-OMat, screening and relaxations of candidate slabs, 3 runs (at most 112 atoms): from 35 s (1 face) to 4.5 min (12 faces) on 16 vCPUs (Intel Xeon), summing to 5.8 min.", "r²SCAN relaxation in a fixed cell, 6 runs (cell with vacuum): from 20 s (16 atoms, 64 k-points, 4 steps) to 53 s (32 atoms, 24 k-points, 5 steps) on 16 vCPUs, summing to 4.1 min.", "r²SCAN single point, 8 runs: from 18 s (8 atoms, 1,200 k-points) to 60 s (32 atoms, 60 k-points, cell with vacuum) on 16 vCPUs, summing to 5.3 min.", "r²SCAN single point, 2 runs (8 atoms, 1,008 k-points): 26 to 46 s each on 4 vCPUs (Intel Xeon).", "Together these used 4.2 vCPU-hours.", "These runs were for 6 cuts of its faces together."]}}